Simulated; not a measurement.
{"formula": "Rb5InPb8", "space_group": "R-3m", "property": "band gap", "method": {"name": "HSE06, without phonons or spin–orbit coupling, but for the values that name the coupling", "program": "dft"}, "notes": ["The change that spin–orbit coupling makes to the gap is from HSE06 made self-consistent with it.", "In our tests on 16 gaps under 4 eV, HSE06 with the coupling was 0.2 eV narrower than measured on average, and it can be 1 eV narrower in an ionic crystal.", "Coordinates of k are in the reciprocal axes of the conventional cell."], "values": {"band_gap_eV": 0.38, "gap_type": "indirect", "valence_top_at": "zone-boundary point k = (0, 0.5, 1)", "conduction_bottom_at": "zone-boundary point k = (0.5, 0, 0.5)", "least_direct_gap_eV": 0.41, "least_direct_gap_at": "zone-boundary point k = (0.5, 0, 0.5)", "band_gap_with_spin_orbit_eV": 0.5, "gap_type_with_spin_orbit": "direct, or nearly so", "least_direct_gap_with_spin_orbit_eV": 0.5}, "structure": {"cell": {"a": 7.095, "c": 38.79}, "sites": [["Rb", "3a", 0, 0, 0], ["Rb", "6c", 0, 0, 0.181], ["Rb", "6c", 0, 0, 0.2798], ["In", "3b", 0, 0, 0.5], ["Pb", "6c", 0, 0, 0.3747], ["Pb", "18h", 0.157, 0.843, 0.5645]], "relaxed_in": "r²SCAN", "starting_structure": "a calculated one from the Materials Cloud three-dimensional crystals database, as copied in the data set Massive Atomic Diversity"}, "ground_state": {"method": "r²SCAN", "program": "dft", "energy_above_hull_meV_per_atom": 0, "band_gap_eV": 0.3, "band_gap_with_spin_orbit_eV": 0.38, "magnetic_order": "none"}, "notes_on_the_results": {"notes": ["At their nearest, the two edges' k-points lie 0.24 Å⁻¹ apart.", "The coupling changes the ground state's gap, and its direct gaps on average, by so little that the bands are taken not to be inverted by it."], "on_the_method": {"known_error": "In our tests on 27 semiconductors to which it gave under 1 eV, HSE06 missed the measured gap by 0.2 eV on average."}}, "run_times": {"this_property": ["HSE06 single point (14 atoms, 32 k-points): 19 s on 32 vCPUs (AMD EPYC).", "HSE06 single point with band energies (14 atoms, 16 k-points, bands at 2 k-points): 25 s on 16 vCPUs (AMD EPYC).", "HSE06+SOC single point with band energies (14 atoms, 16 k-points, bands at 1 k-point): 2.5 min on 32 vCPUs (AMD EPYC).", "Together these used 98 vCPU-minutes."]}}